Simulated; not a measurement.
{"formula": "BP", "space_group": "P6_3mc", "property": "lattice thermal conductivity", "of": {"temperature_K": 300}, "method": {"name": "the phonons' Boltzmann equation with three-phonon, four-phonon and isotope scattering, and wave-like tunnelling between branches, on forces from r²SCAN", "program": "The DFT code, phono3py 4.13 and FourPhonon 1.3, with our own scripts for the force constants", "known_error": "In our test of r²SCAN near 300 K on 44 crystals that are bonded in three dimensions, it lay typically 13% above single crystals' measured values and 50% above polycrystals', and one in ten was off by a factor of 2."}, "notes": ["The conductivity is a mean over directions, for the perfect lattice as it is at 0 K, whether or not that survives to this temperature.", "The force constants were fitted to the forces in 108 randomly displaced supercells, with Born charges found by perturbation theory with r²SCAN.", "The strongest bonds set the cubic forces' share, which says little of a loosely held atom.", "The carriers' medians are weighted by the heat that each mode carries, and that of the free path needn't be the product of the other two. These medians follow whichever modes still carry the heat, so more scattering can raise them.", "Branches are counted from the lowest at each wavevector.", "The phonons' mesh has 3,971 wavevectors, and a listed mode's share of the heat is that of all its equivalent wavevectors together. The modes nearest Γ also stand for the longer waves that the mesh misses, so their shares, and those of the lowest frequencies, depend on the mesh.", "The grains' walls are taken to scatter every phonon. The values by axis within one grain have the bulk crystal's tunnelling.", "Wavevectors q are in the reciprocal axes of the conventional cell.", "The remaining notes are on the crystal's structure and ground state.", "A real form can lie above another if it is made at high pressure or temperature. DFT can also misrank two forms, as r²SCAN puts rutile above anatase, and hcp Co above bcc.", "The gap in r²SCAN is typically 20 to 30% too narrow, by our tests."], "structure": {"cell": {"a": 3.191, "c": 5.295}, "sites": [["B", "2b", "1/3", "2/3", 0], ["P", "2b", "1/3", "2/3", 0.3742]], "relaxed_in": "r²SCAN", "starting_structure": "a calculated one from the Materials Project"}, "values": {"conductivity_W_per_m_K": 400, "conductivity_by_axis_W_per_m_K": {"a": 430, "b": 430, "c": 350}, "isotopically_pure_conductivity_W_per_m_K": 440, "conductivity_in_100_nm_grains_W_per_m_K": 93, "conductivity_by_axis_within_one_100_nm_grain_W_per_m_K": {"a": 98, "b": 98, "c": 82}, "frequency_below_which_heat_is_carried_in_100_nm_grains_cm-1": {"50%": 282, "90%": 393}, "percent_of_heat_by_the_lowest_three_branches_in_100_nm_grains": 66, "lattice_thermal_diffusivity_mm2_per_s": 190, "isochoric_heat_capacity_MJ_per_m3_K": 2.07, "heat_carriers": {"median_free_path_nm": 630, "median_speed_km_per_s": 6.6, "median_lifetime_ps": 90, "percent_of_heat_capacity_that_carries_half_the_heat": 2.7}, "frequency_below_which_heat_is_carried_cm-1": {"50%": 184, "90%": 342}, "percent_of_heat_by_frequency_cm-1": {"0 to 50": 5, "50 to 100": 14, "100 to 150": 17, "150 to 200": 21, "200 to 250": 14, "250 to 300": 11, "300 to 350": 9, "350 to 400": 6, "over 400": 3}, "percent_of_heat_by_branch": {"1": 31, "2": 25, "3": 27, "4": 9, "5": 7, "6": 1, "7 to 12": 0}, "modes_that_carry_the_most_heat": [{"branch": 3, "at": "q = (1/19, 0, 1/11)", "equivalent_wavevectors": 12, "frequency_cm-1": 96, "speed_km_per_s": 11, "lifetime_ps": 350, "percent_of_heat": 4.4}, {"branch": 3, "at": "q = (1/19, 0, 0)", "equivalent_wavevectors": 6, "frequency_cm-1": 76, "speed_km_per_s": 12, "lifetime_ps": 270, "percent_of_heat": 2.4}, {"branch": 3, "at": "q = (1/19, 1/19, 1/11)", "equivalent_wavevectors": 12, "frequency_cm-1": 140, "speed_km_per_s": 11, "lifetime_ps": 210, "percent_of_heat": 2.1}, {"branch": 1, "at": "q = (1/19, 0, 0)", "equivalent_wavevectors": 6, "frequency_cm-1": 44, "speed_km_per_s": 6.8, "lifetime_ps": 550, "percent_of_heat": 1.6}, {"branch": 1, "at": "q = (1/19, 0, 1/11)", "equivalent_wavevectors": 12, "frequency_cm-1": 62, "speed_km_per_s": 7.2, "lifetime_ps": 270, "percent_of_heat": 1.5}, {"branch": 2, "at": "q = (1/19, 0, 0)", "equivalent_wavevectors": 6, "frequency_cm-1": 49, "speed_km_per_s": 7.5, "lifetime_ps": 430, "percent_of_heat": 1.4}, {"branch": 3, "at": "q = (2/19, 0, 1/11)", "equivalent_wavevectors": 12, "frequency_cm-1": 160, "speed_km_per_s": 11, "lifetime_ps": 150, "percent_of_heat": 1.4}, {"branch": 3, "at": "q = (2/19, 1/19, 1/11)", "equivalent_wavevectors": 24, "frequency_cm-1": 200, "speed_km_per_s": 10, "lifetime_ps": 90, "percent_of_heat": 1.3}], "heat_capacity_weighted_anharmonic_linewidth_percent_of_frequency": 0.15, "cubic_forces_at_classical_thermal_displacements_percent_of_harmonic": 10, "four_phonon_percent_of_heat_carrying_phonons_scattering": 2, "tunnelling_percent_of_conductivity": 0}, "measured": ["Measured on BP (F-43m): thermal conductivity 490 W/(m K) (295 K, time-domain thermoreflectance).", "Measured on BP (zincblende, F-43m): thermal conductivity 460 W/(m K).", "Measured on BP (zincblende, F-43m): thermal conductivity 4.6 W/(cm K).", "Measured on BP (cubic, F-43m): thermal conductivity 500 W/(m K) (298 K).", "Measured on BP (F-43m): thermal conductivity 350 W/(m K) (300 K)."], "ground_state": {"method": "r²SCAN", "program": "dft", "energy_above_hull_meV_per_atom": 14, "magnetic_order": "none"}, "notes_on_the_results": {"notes": ["The conductivity would be 2% higher without four-phonon scattering, and 3% lower in the relaxation-time approximation.", "Our own correction for the longest sound waves, which phono3py's mesh samples poorly, gives 7% of the conductivity.", "By the fitted force constants, the lowest optical mode at Γ is 223 cm⁻¹, moving the atoms mostly perpendicular to c, with 77% of its kinetic energy on P and 23% on B; and the lowest mode of the waves that double the cell, at A, is 174 cm⁻¹, moving the atoms mostly perpendicular to c, with 76% of its kinetic energy on P and 24% on B.", "A separate calculation of its harmonic spectrum, by frozen waves, found no imaginary mode at its own wavevectors.", "The remaining notes are on the crystal's structure and ground state.", "The crystal lies 14 meV per atom above another structure of this formula, a measured one (COD 9008835) in space group F-43m."]}, "run_times": {"this_property": ["Drawing of randomly displaced supercells: 1 s on 4 vCPUs (Intel Xeon).", "r²SCAN single point, 108 runs: from 4 s (20 atoms, 18 k-points) to 12 s (32 atoms, 18 k-points) on 4 vCPUs (AMD EPYC), summing to 13 min.", "r²SCAN single point, 4 runs (32 atoms): from 6 s (45 k-points) to 7 s (48 k-points) on 16 vCPUs (AMD EPYC), summing to 27 s.", "r²SCAN DFPT permittivity and Born charges with their ground state (4 atoms, 405 k-points, further k-points of its own for the field's response): 6 s on 4 vCPUs (AMD EPYC 9R45).", "phono3py and FourPhonon, phonon Boltzmann transport with three-phonon scattering and randomly sampled four-phonon processes, after a fit of force constants to given forces (4 atoms, 3,971 three-phonon q-points): 4.1 min on 16 vCPUs (AMD EPYC).", "Together these used 2.1 vCPU-hours."]}}